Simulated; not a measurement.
{"formula": "LaGaGe", "space_group": "P3m1", "property": "electric field gradients and quadrupole couplings", "method": {"name": "r²SCAN", "program": "dft", "known_error": "In our tests on 74 crystals, 83 quadrupole couplings of various elements lay typically 10% from the measured ones, and within 25% four times in five, though small ones can be far off."}, "notes": ["The gradients are for atoms at rest. Vzz is the tensor's principal value of largest size. A coupling is the size of eQVzz/h, for the isotope's tabulated quadrupole moment Q (Stone, IAEA, INDC(NDS)-0833, 2021)."], "caution": "Some of these results are doubtful; see the notes after them.", "values": {"sites": {"La": {"Vzz_1e21_V_per_m2": 5.84, "asymmetry": 0.0, "isotope": "139La", "quadrupole_coupling_size_MHz": 29.1, "highest_NQR_line_MHz": 6.23}, "Ga": {"Vzz_1e21_V_per_m2": -2.77, "asymmetry": 0.0, "Vzz_axis": "along c", "isotope": "69Ga", "quadrupole_coupling_size_MHz": 11.5, "highest_NQR_line_MHz": 5.73}, "Ge": {"Vzz_1e21_V_per_m2": -3.91, "asymmetry": 0.0, "isotope": "73Ge", "quadrupole_coupling_size_MHz": 18.5, "highest_NQR_line_MHz": 3.09}}}, "structure": {"cell": {"a": 4.226, "c": 4.604}, "sites": [["La", "1a", 0, 0, 0], ["Ga", "1b", "1/3", "2/3", 0.4145], ["Ge", "1c", "2/3", "1/3", 0.5633]], "relaxed_in": "r²SCAN", "starting_structure": "a calculated one from the Alexandria database"}, "ground_state": {"method": "r²SCAN", "program": "dft", "energy_above_hull_meV_per_atom": 0, "magnetic_order": "none"}, "notes_on_the_results": {"notes": ["By Löwdin's projections, Ga's p orbital along the axis of Vzz holds 0.82 electrons, and the two across it 0.69 each on average. These counts move charge from anions to cations, so they compare only between sites with like neighbours, and to about 0.03 electron. In our tests an imbalance of under 0.2 electron followed the gradient poorly.", "At La and Ge, a coarser mesh of k-points may change the gradient by up to a quarter, or by 0.04 × 10²¹ V/m² where it is small."]}, "run_times": {"this_property": ["r²SCAN single point with electric field gradients (3 atoms, 17,496 k-points): 33 s on 16 vCPUs (AMD EPYC).", "r²SCAN single point with electric field gradients (3 atoms, 6,174 k-points): 36 s on 4 vCPUs (AMD EPYC).", "r²SCAN single point (3 atoms, 3,645 k-points): 46 s on 4 vCPUs (AMD EPYC).", "Together these used 14 vCPU-minutes."]}}